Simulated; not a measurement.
{"material": "amorphous Al₀.₆Ti₀.₄O₁.₇ on GaN", "family": "amorphous insulators on GaN and silicon carbide", "design": {"channel": "GaN", "host": "Al", "guest": "Ti", "share": 0.4, "nitrogen": 0}, "what": "one periodic stack of amorphous Al₀.₆Ti₀.₄O₁.₇ and GaN(0001), with two interfaces", "formula": "Al26Ga120Ti17H18N120O82", "method": "Quenched from the melt with the learned potential PET-MAD, and partly relaxed in r²SCAN with the channel's inner planes held. The barriers use this stack's line-up, HSE06 edges for the channel, and dielectric-dependent PBE0 edges for the vibrating glass. The channel is two mirrored halves, whose backs are capped with hydrogen and face each other across a gap.", "check_against_measurements": {"summary": "Barriers for holes were compared with 18 photoemission values from three groups, mostly of simple oxides on GaN. A change of insulator within one group's values was 0.63 eV off, against 1.03 eV for predicting no change, but among the metal oxides alone it was hardly better than predicting no change. Barriers for electrons failed the same check (1.6 eV off, no better than no change), and oxynitrides, the interface's own dipole and the other properties are unchecked.", "properties": {"barrier for holes": {"bar": "missed, with an error in a change of 0.63 eV, where 0.5 was allowed and predicting no change gives 1.03", "least_change_taken_as_resolved": "0.65 eV"}}, "failed": {"barrier for electrons": "an error in a change of 1.63 eV, against a bar of 0.50 and 1.60 for predicting no change"}}, "known_limit": "Against 12 measured cases on GaN and SiC, ten of this method's conduction edges were within about 0.8 eV, as often high as low. MgO's was about 3 eV too low, and that of an oxide of Al and Ti 1.5 eV too high. So a change in the barrier for electrons between insulators was no better than predicting none.", "caveats": ["By our own rule, a cell is partly crystallised if its cations' strongest Bragg peak is over half a perfect crystal's. Glassy ones have 0.15 to 0.4 of it, and some lie between.", "The hybrid's gaps of these glasses can miss those of real films by about 2 eV either way. Silica's is 9.9 eV against a measured 8.9 (Afanas'ev and Stesmans, 2000), and MgO's barriers on GaN are 2.3 eV for holes and 0.1 for electrons, against a measured 1.2 and 2.8 (Supardan and colleagues, 2019)."], "why_null": "On GaN, this method put the conduction edge about 3 eV too low for MgO, and 1.5 eV too high for an oxide of Al and Ti, so it gives no barrier for electrons for insulators like those.", "against_photoemission": "This very pair wasn't compared. In the check's Al₀.₆₄Ti₀.₃₆O₁.₆₈ on GaN, the insulator's conduction edge over the channel's valence edge is 1.55 eV above one group's measured value, and the barrier for holes is 0.66 eV above one group's measured value. This design may miss by another amount.", "quench_ps": 13.8, "partly_crystallised": false, "strongest_bragg_peak_of_the_cations": 0.333, "barriers_ev": {"electrons": null, "holes": 1.3}, "r2scan_gap_at_one_k_point_ev": 2.423, "largest_force_left_ev_angstrom": 0.12, "structure_from_learned_potential": {"lattice_angstrom": [[9.567, 5.524, 0.0], [-9.567, 5.524, 0.0], [0.0, 0.0, 45.751]], "sites_fractional": [["Ga", 0.9998, 0.4998, 0.6127], ["Ga", 0.1655, 0.8319, 0.6129], ["Ga", 0.9974, 0.0002, 0.6122], ["Ga", 0.1638, 0.3302, 0.6114], ["Ga", 0.3301, 0.667, 0.6121], ["Ga", 0.3337, 0.1666, 0.613], ["Ga", 0.5017, 0.4996, 0.6151], ["Ga", 0.663, 0.8412, 0.6171], ["Ga", 0.4994, 0.001, 0.6145], ["Ga", 0.6639, 0.3332, 0.6121], ["Ga", 0.8328, 0.6656, 0.612], ["Ga", 0.8349, 0.1691, 0.6112], ["N", 0.1624, 0.666, 0.5982], ["N", 0.3324, 0.9996, 0.5997], ["N", 0.1659, 0.1631, 0.5983], ["N", 0.3344, 0.5002, 0.6001], ["N", 0.4977, 0.8348, 0.5996], ["N", 0.4977, 0.3342, 0.5985], ["N", 0.6653, 0.6714, 0.6021], ["N", 0.8298, 0.9981, 0.599], ["N", 0.6658, 0.1661, 0.5994], ["N", 0.8327, 0.5001, 0.5983], ["N", 0.9988, 0.8334, 0.5991], ["N", 0.0017, 0.3363, 0.598], ["Ga", 0.1658, 0.6665, 0.5561], ["Ga", 0.3335, 0.0, 0.5568], ["Ga", 0.1668, 0.1658, 0.5561], ["Ga", 0.334, 0.5002, 0.5569], ["Ga", 0.5004, 0.834, 0.557], ["Ga", 0.4995, 0.3338, 0.5564], ["Ga", 0.6659, 0.6678, 0.5577], ["Ga", 0.8323, 0.9987, 0.5566], ["Ga", 0.6661, 0.1663, 0.5566], ["Ga", 0.8335, 0.5, 0.5562], ["Ga", 0.0002, 0.8334, 0.5564], ["Ga", 0.0004, 0.3341, 0.5559], ["N", 0.0, 0.5, 0.5425], ["N", 0.1667, 0.8333, 0.5425], ["N", 0.0, 0.0, 0.5425], ["N", 0.1667, 0.3333, 0.5425], ["N", 0.3333, 0.6667, 0.5425], ["N", 0.3333, 0.1667, 0.5425], ["N", 0.5, 0.5, 0.5425], ["N", 0.6667, 0.8333, 0.5425], ["N", 0.5, 0.0, 0.5425], ["N", 0.6667, 0.3333, 0.5425], ["N", 0.8333, 0.6667, 0.5425], ["N", 0.8333, 0.1667, 0.5425], ["Ga", 0.0, 0.5, 0.4997], ["Ga", 0.1667, 0.8333, 0.4997], ["Ga", 0.0, 0.0, 0.4997], ["Ga", 0.1667, 0.3333, 0.4997], ["Ga", 0.3333, 0.6667, 0.4997], ["Ga", 0.3333, 0.1667, 0.4997], ["Ga", 0.5, 0.5, 0.4997], ["Ga", 0.6667, 0.8333, 0.4997], ["Ga", 0.5, 0.0, 0.4997], ["Ga", 0.6667, 0.3333, 0.4997], ["Ga", 0.8333, 0.6667, 0.4997], ["Ga", 0.8333, 0.1667, 0.4997], ["N", 0.1667, 0.6667, 0.4857], ["N", 0.3333, 1.0, 0.4857], ["N", 0.1667, 0.1667, 0.4857], ["N", 0.3333, 0.5, 0.4857], ["N", 0.5, 0.8333, 0.4857], ["N", 0.5, 0.3333, 0.4857], ["N", 0.6667, 0.6667, 0.4857], ["N", 0.8333, 1.0, 0.4857], ["N", 0.6667, 0.1667, 0.4857], ["N", 0.8333, 0.5, 0.4857], ["N", 0.0, 0.8333, 0.4857], ["N", 1.0, 0.3333, 0.4857], ["Ga", 0.1667, 0.6667, 0.443], ["Ga", 0.3333, 1.0, 0.443], ["Ga", 0.1667, 0.1667, 0.443], ["Ga", 0.3333, 0.5, 0.443], ["Ga", 0.5, 0.8333, 0.443], ["Ga", 0.5, 0.3333, 0.443], ["Ga", 0.6667, 0.6667, 0.443], ["Ga", 0.8333, 1.0, 0.443], ["Ga", 0.6667, 0.1667, 0.443], ["Ga", 0.8333, 0.5, 0.443], ["Ga", 0.0, 0.8333, 0.443], ["Ga", 1.0, 0.3333, 0.443], ["N", 0.0, 0.5, 0.429], ["N", 0.1667, 0.8333, 0.429], ["N", 0.0, 0.0, 0.429], ["N", 0.1667, 0.3333, 0.429], ["N", 0.3333, 0.6667, 0.429], ["N", 0.3333, 0.1667, 0.429], ["N", 0.5, 0.5, 0.429], ["N", 0.6667, 0.8333, 0.429], ["N", 0.5, 0.0, 0.429], ["N", 0.6667, 0.3333, 0.429], ["N", 0.8333, 0.6667, 0.429], ["N", 0.8333, 0.1667, 0.429], ["Ga", 0.0, 0.5, 0.3862], ["Ga", 0.1667, 0.8333, 0.3862], ["Ga", 0.0, 0.0, 0.3862], ["Ga", 0.1667, 0.3333, 0.3862], ["Ga", 0.3333, 0.6667, 0.3862], ["Ga", 0.3333, 0.1667, 0.3862], ["Ga", 0.5, 0.5, 0.3862], ["Ga", 0.6667, 0.8333, 0.3862], ["Ga", 0.5, 0.0, 0.3862], ["Ga", 0.6667, 0.3333, 0.3862], ["Ga", 0.8333, 0.6667, 0.3862], ["Ga", 0.8333, 0.1667, 0.3862], ["N", 0.1667, 0.6667, 0.3722], ["N", 0.3333, 1.0, 0.3722], ["N", 0.1667, 0.1667, 0.3722], ["N", 0.3333, 0.5, 0.3722], ["N", 0.5, 0.8333, 0.3722], ["N", 0.5, 0.3333, 0.3722], ["N", 0.6667, 0.6667, 0.3722], ["N", 0.8333, 1.0, 0.3722], ["N", 0.6667, 0.1667, 0.3722], ["N", 0.8333, 0.5, 0.3722], ["N", 0.0, 0.8333, 0.3722], ["N", 1.0, 0.3333, 0.3722], ["H", 0.3333, 1.0, 0.3499], ["H", 0.1667, 0.1667, 0.3499], ["H", 0.3333, 0.5, 0.3499], ["H", 0.5, 0.8333, 0.3499], ["H", 0.6667, 0.6667, 0.3499], ["H", 0.6667, 0.1667, 0.3499], ["H", 0.8333, 0.5, 0.3499], ["H", 0.0, 0.8333, 0.3499], ["H", 1.0, 0.3333, 0.3499], ["Ga", 0.9949, 0.5001, 0.0029], ["Ga", 0.1659, 0.8331, 0.0026], ["Ga", 0.0003, 0.9983, 0.9994], ["Ga", 0.1623, 0.3349, 0.9979], ["Ga", 0.331, 0.6687, 0.001], ["Ga", 0.3332, 0.1632, 0.9988], ["Ga", 0.4981, 0.4946, 0.0009], ["Ga", 0.6598, 0.8284, 0.9988], ["Ga", 0.5015, 0.0025, 0.0022], ["Ga", 0.6687, 0.3336, 0.0], ["Ga", 0.8295, 0.6692, 0.9987], ["Ga", 0.8304, 0.1628, 0.9983], ["N", 0.1657, 0.6663, 0.0153], ["N", 0.3345, 0.0013, 0.015], ["N", 0.1688, 0.1711, 0.0128], ["N", 0.3299, 0.499, 0.0121], ["N", 0.4973, 0.8319, 0.0146], ["N", 0.4967, 0.329, 0.0144], ["N", 0.6593, 0.6642, 0.0145], ["N", 0.829, 0.9939, 0.0126], ["N", 0.6699, 0.1669, 0.0143], ["N", 0.8307, 0.504, 0.0144], ["N", 0.9986, 0.8334, 0.0142], ["N", 0.9966, 0.3308, 0.0137], ["Ga", 0.167, 0.6669, 0.0576], ["Ga", 0.3339, 0.0011, 0.0573], ["Ga", 0.1677, 0.1677, 0.056], ["Ga", 0.3328, 0.4993, 0.0562], ["Ga", 0.5003, 0.8329, 0.057], ["Ga", 0.4994, 0.3323, 0.0566], ["Ga", 0.666, 0.6667, 0.0566], ["Ga", 0.8325, 0.9989, 0.0559], ["Ga", 0.668, 0.1674, 0.0567], ["Ga", 0.8323, 0.501, 0.0568], ["Ga", 0.999, 0.8332, 0.0567], ["Ga", 0.9996, 0.3321, 0.0565], ["N", 0.0, 0.5, 0.0708], ["N", 0.1667, 0.8333, 0.0708], ["N", 0.0, 0.0, 0.0708], ["N", 0.1667, 0.3333, 0.0708], ["N", 0.3333, 0.6667, 0.0708], ["N", 0.3333, 0.1667, 0.0708], ["N", 0.5, 0.5, 0.0708], ["N", 0.6667, 0.8333, 0.0708], ["N", 0.5, 0.0, 0.0708], ["N", 0.6667, 0.3333, 0.0708], ["N", 0.8333, 0.6667, 0.0708], ["N", 0.8333, 0.1667, 0.0708], ["Ga", 0.0, 0.5, 0.1135], ["Ga", 0.1667, 0.8333, 0.1135], ["Ga", 0.0, 0.0, 0.1135], ["Ga", 0.1667, 0.3333, 0.1135], ["Ga", 0.3333, 0.6667, 0.1135], ["Ga", 0.3333, 0.1667, 0.1135], ["Ga", 0.5, 0.5, 0.1135], ["Ga", 0.6667, 0.8333, 0.1135], ["Ga", 0.5, 0.0, 0.1135], ["Ga", 0.6667, 0.3333, 0.1135], ["Ga", 0.8333, 0.6667, 0.1135], ["Ga", 0.8333, 0.1667, 0.1135], ["N", 0.1667, 0.6667, 0.1275], ["N", 0.3333, 1.0, 0.1275], ["N", 0.1667, 0.1667, 0.1275], ["N", 0.3333, 0.5, 0.1275], ["N", 0.5, 0.8333, 0.1275], ["N", 0.5, 0.3333, 0.1275], ["N", 0.6667, 0.6667, 0.1275], ["N", 0.8333, 1.0, 0.1275], ["N", 0.6667, 0.1667, 0.1275], ["N", 0.8333, 0.5, 0.1275], ["N", 0.0, 0.8333, 0.1275], ["N", 1.0, 0.3333, 0.1275], ["Ga", 0.1667, 0.6667, 0.1703], ["Ga", 0.3333, 1.0, 0.1703], ["Ga", 0.1667, 0.1667, 0.1703], ["Ga", 0.3333, 0.5, 0.1703], ["Ga", 0.5, 0.8333, 0.1703], ["Ga", 0.5, 0.3333, 0.1703], ["Ga", 0.6667, 0.6667, 0.1703], ["Ga", 0.8333, 1.0, 0.1703], ["Ga", 0.6667, 0.1667, 0.1703], ["Ga", 0.8333, 0.5, 0.1703], ["Ga", 0.0, 0.8333, 0.1703], ["Ga", 1.0, 0.3333, 0.1703], ["N", 0.0, 0.5, 0.1843], ["N", 0.1667, 0.8333, 0.1843], ["N", 0.0, 0.0, 0.1843], ["N", 0.1667, 0.3333, 0.1843], ["N", 0.3333, 0.6667, 0.1843], ["N", 0.3333, 0.1667, 0.1843], ["N", 0.5, 0.5, 0.1843], ["N", 0.6667, 0.8333, 0.1843], ["N", 0.5, 0.0, 0.1843], ["N", 0.6667, 0.3333, 0.1843], ["N", 0.8333, 0.6667, 0.1843], ["N", 0.8333, 0.1667, 0.1843], ["Ga", 0.0, 0.5, 0.2271], ["Ga", 0.1667, 0.8333, 0.2271], ["Ga", 0.0, 0.0, 0.2271], ["Ga", 0.1667, 0.3333, 0.2271], ["Ga", 0.3333, 0.6667, 0.2271], ["Ga", 0.3333, 0.1667, 0.2271], ["Ga", 0.5, 0.5, 0.2271], ["Ga", 0.6667, 0.8333, 0.2271], ["Ga", 0.5, 0.0, 0.2271], ["Ga", 0.6667, 0.3333, 0.2271], ["Ga", 0.8333, 0.6667, 0.2271], ["Ga", 0.8333, 0.1667, 0.2271], ["N", 0.1667, 0.6667, 0.2411], ["N", 0.3333, 1.0, 0.2411], ["N", 0.1667, 0.1667, 0.2411], ["N", 0.3333, 0.5, 0.2411], ["N", 0.5, 0.8333, 0.2411], ["N", 0.5, 0.3333, 0.2411], ["N", 0.6667, 0.6667, 0.2411], ["N", 0.8333, 1.0, 0.2411], ["N", 0.6667, 0.1667, 0.2411], ["N", 0.8333, 0.5, 0.2411], ["N", 0.0, 0.8333, 0.2411], ["N", 1.0, 0.3333, 0.2411], ["H", 0.3333, 1.0, 0.2634], ["H", 0.1667, 0.1667, 0.2634], ["H", 0.3333, 0.5, 0.2634], ["H", 0.5, 0.8333, 0.2634], ["H", 0.6667, 0.6667, 0.2634], ["H", 0.6667, 0.1667, 0.2634], ["H", 0.8333, 0.5, 0.2634], ["H", 0.0, 0.8333, 0.2634], ["H", 1.0, 0.3333, 0.2634], ["O", 0.2663, 0.1124, 0.9017], ["Ti", 0.4316, 0.211, 0.8803], ["Ti", 0.6042, 0.9557, 0.6874], ["O", 0.9012, 0.9358, 0.8096], ["Al", 0.5737, 0.2501, 0.7919], ["O", 0.1406, 0.3548, 0.9545], ["O", 0.1483, 0.8298, 0.6539], ["O", 0.1325, 0.8416, 0.8018], ["O", 0.7002, 0.621, 0.7022], ["O", 0.4919, 0.0214, 0.6546], ["O", 0.2839, 0.6485, 0.8006], ["O", 0.8187, 0.2408, 0.7396], ["O", 0.3898, 0.1333, 0.7894], ["Al", 0.5194, 0.4657, 0.833], ["Al", 0.8279, 0.2495, 0.8283], ["Ti", 0.1129, 0.8515, 0.8415], ["Al", 0.015, 0.4579, 0.6895], ["O", 0.3538, 0.4016, 0.7017], ["Ti", 0.4648, 0.8402, 0.9396], ["Ti", 0.2624, 0.7654, 0.6782], ["O", 0.3238, 0.322, 0.7558], ["Ti", 0.2556, 0.9727, 0.9336], ["O", 0.4934, 0.6175, 0.8518], ["O", 0.8375, 0.5677, 0.9078], ["O", 0.6549, 0.1674, 0.8113], ["O", 0.6139, 0.1326, 0.7018], ["O", 0.4989, 0.8621, 0.8407], ["Al", 0.8383, 0.5379, 0.8401], ["O", 0.42, 0.5049, 0.8064], ["O", 0.8462, 0.4341, 0.701], ["Al", 0.4402, 0.6746, 0.8187], ["Al", 0.6792, 0.5196, 0.8943], ["Al", 0.7012, 0.2988, 0.7225], ["O", 0.6421, 0.8796, 0.6556], ["O", 0.4812, 0.473, 0.6556], ["O", 0.0102, 0.5212, 0.9631], ["O", 0.5152, 0.4836, 0.9596], ["O", 0.1981, 0.7755, 0.7566], ["O", 0.6151, 0.9085, 0.7319], ["Al", 0.0837, 0.0109, 0.8949], ["Al", 0.8173, 0.4894, 0.6661], ["Al", 0.8334, 0.7387, 0.7255], ["O", 0.4144, 0.3055, 0.8515], ["O", 0.7667, 0.8555, 0.8691], ["O", 0.0508, 0.9734, 0.8575], ["Al", 0.1586, 0.9998, 0.7168], ["Ti", 0.5956, 0.747, 0.8793], ["Al", 0.2852, 0.9417, 0.7761], ["O", 0.1951, 0.019, 0.7543], ["O", 0.9893, 0.6835, 0.859], ["O", 0.0805, 0.8597, 0.9101], ["O", 0.3075, 0.0103, 0.6995], ["O", 0.1614, 0.2927, 0.6507], ["O", 0.8523, 0.148, 0.9586], ["O", 0.795, 0.8547, 0.7448], ["O", 0.757, 0.0367, 0.7802], ["Ti", 0.9768, 0.3456, 0.7616], ["Ti", 0.0038, 0.1625, 0.9416], ["O", 0.3517, 0.1898, 0.654], ["O", 0.1155, 0.6018, 0.9089], ["Al", 0.4317, 0.4957, 0.7686], ["O", 0.8278, 0.0458, 0.6989], ["O", 0.2925, 0.6733, 0.6504], ["O", 0.8715, 0.1183, 0.8379], ["O", 0.8608, 0.663, 0.6531], ["Ti", 0.142, 0.5321, 0.9415], ["O", 0.6, 0.413, 0.8048], ["Al", 0.5463, 0.475, 0.6935], ["Ti", 0.7956, 0.0379, 0.7405], ["Ti", 0.9615, 0.11, 0.7967], ["Al", 0.4349, 0.9236, 0.8731], ["O", 0.8787, 0.6531, 0.7519], ["O", 0.51, 0.1078, 0.8724], ["O", 0.5409, 0.3541, 0.9079], ["O", 0.4458, 0.9395, 0.7817], ["O", 0.142, 0.6244, 0.7008], ["O", 0.1681, 0.4395, 0.748], ["Ti", 0.4666, 0.1405, 0.6812], ["Ti", 0.1888, 0.3095, 0.7251], ["O", 0.2681, 0.8853, 0.8574], ["Ti", 0.2445, 0.6348, 0.7632], ["O", 0.9518, 0.2931, 0.799], ["O", 0.5797, 0.7897, 0.7946], ["O", 0.8776, 0.1757, 0.6499], ["O", 0.1354, 0.1413, 0.7042], ["Al", 0.0075, 0.6753, 0.8996], ["O", 0.9701, 0.4826, 0.6528], ["O", 0.515, 0.981, 0.9623], ["O", 0.9865, 0.9797, 0.6532], ["O", 0.5178, 0.842, 0.8981], ["O", 0.806, 0.7092, 0.9617], ["O", 0.4282, 0.8307, 0.6965], ["O", 0.3607, 0.1624, 0.9574], ["O", 0.6585, 0.3276, 0.9613], ["Al", 0.3161, 0.3224, 0.666], ["O", 0.0532, 0.324, 0.6984], ["O", 0.9972, 0.0999, 0.9046], ["O", 0.6138, 0.5904, 0.7615], ["O", 0.1441, 0.1723, 0.8026], ["O", 0.845, 0.3898, 0.8466], ["O", 0.0426, 0.0458, 0.9606], ["Al", 0.6091, 0.7622, 0.7566], ["O", 0.8688, 0.5992, 0.8035], ["Ti", 0.5856, 0.9649, 0.8034], ["Al", 0.727, 0.5273, 0.7753], ["Al", 0.9948, 0.8308, 0.6661], ["O", 0.6202, 0.6374, 0.9082], ["O", 0.417, 0.636, 0.7515], ["Al", 0.8933, 0.9743, 0.8462], ["Ti", 0.9777, 0.1448, 0.6749], ["O", 0.5514, 0.3196, 0.7031], ["O", 0.3153, 0.6763, 0.9581], ["O", 0.9979, 0.8463, 0.7048], ["O", 0.6665, 0.3547, 0.6513], ["O", 0.1913, 0.8613, 0.9634], ["O", 0.0307, 0.5308, 0.7693], ["Al", 0.6452, 0.6571, 0.947], ["Al", 0.0159, 0.6839, 0.7768], ["O", 0.3598, 0.9119, 0.9149], ["Al", 0.5161, 0.3257, 0.9469], ["Al", 0.2591, 0.1708, 0.7777], ["O", 0.6828, 0.5313, 0.8557], ["O", 0.0055, 0.173, 0.7538], ["O", 0.5983, 0.785, 0.9577], ["O", 0.6701, 0.3487, 0.7591]]}, "structure_after_r2scan": {"lattice_angstrom": [[9.567, 5.524, 0.0], [-9.567, 5.524, 0.0], [0.0, 0.0, 45.751]], "sites_fractional": [["Ga", 0.0018, 0.4997, 0.6128], ["Ga", 0.1684, 0.8323, 0.613], ["Ga", 0.9994, 0.0001, 0.6123], ["Ga", 0.1663, 0.3304, 0.6117], ["Ga", 0.3322, 0.6666, 0.6121], ["Ga", 0.336, 0.167, 0.6132], ["Ga", 0.5042, 0.5002, 0.6151], ["Ga", 0.6647, 0.8408, 0.6171], ["Ga", 0.5022, 0.0019, 0.6145], ["Ga", 0.6662, 0.3336, 0.6123], ["Ga", 0.8354, 0.666, 0.6122], ["Ga", 0.8373, 0.1691, 0.6115], ["N", 0.1648, 0.6664, 0.5984], ["N", 0.3348, 0.0001, 0.5999], ["N", 0.1679, 0.1632, 0.5985], ["N", 0.3366, 0.5002, 0.6], ["N", 0.4996, 0.8351, 0.5997], ["N", 0.5001, 0.3346, 0.5986], ["N", 0.6679, 0.6718, 0.6021], ["N", 0.8319, 0.9981, 0.5992], ["N", 0.6685, 0.1668, 0.5995], ["N", 0.835, 0.5005, 0.5984], ["N", 0.0016, 0.8337, 0.5992], ["N", 0.004, 0.3363, 0.5982], ["Ga", 0.166, 0.6666, 0.5563], ["Ga", 0.3338, 0.0002, 0.5569], ["Ga", 0.167, 0.1659, 0.5562], ["Ga", 0.3342, 0.5001, 0.557], ["Ga", 0.5007, 0.8342, 0.5571], ["Ga", 0.4999, 0.3338, 0.5565], ["Ga", 0.6663, 0.6679, 0.5578], ["Ga", 0.8325, 0.9988, 0.5567], ["Ga", 0.6665, 0.1665, 0.5567], ["Ga", 0.8337, 0.5, 0.5563], ["Ga", 0.0005, 0.8335, 0.5565], ["Ga", 0.0007, 0.3342, 0.556], ["N", 0.0, 0.5, 0.5425], ["N", 0.1667, 0.8333, 0.5425], ["N", 0.0, 0.0, 0.5425], ["N", 0.1667, 0.3333, 0.5425], ["N", 0.3333, 0.6667, 0.5425], ["N", 0.3333, 0.1667, 0.5425], ["N", 0.5, 0.5, 0.5425], ["N", 0.6667, 0.8333, 0.5425], ["N", 0.5, 0.0, 0.5425], ["N", 0.6667, 0.3333, 0.5425], ["N", 0.8333, 0.6667, 0.5425], ["N", 0.8333, 0.1667, 0.5425], ["Ga", 0.0, 0.5, 0.4997], ["Ga", 0.1667, 0.8333, 0.4997], ["Ga", 0.0, 0.0, 0.4997], ["Ga", 0.1667, 0.3333, 0.4997], ["Ga", 0.3333, 0.6667, 0.4997], ["Ga", 0.3333, 0.1667, 0.4997], ["Ga", 0.5, 0.5, 0.4997], ["Ga", 0.6667, 0.8333, 0.4997], ["Ga", 0.5, 0.0, 0.4997], ["Ga", 0.6667, 0.3333, 0.4997], ["Ga", 0.8333, 0.6667, 0.4997], ["Ga", 0.8333, 0.1667, 0.4997], ["N", 0.1667, 0.6667, 0.4857], ["N", 0.3333, 1.0, 0.4857], ["N", 0.1667, 0.1667, 0.4857], ["N", 0.3333, 0.5, 0.4857], ["N", 0.5, 0.8333, 0.4857], ["N", 0.5, 0.3333, 0.4857], ["N", 0.6667, 0.6667, 0.4857], ["N", 0.8333, 1.0, 0.4857], ["N", 0.6667, 0.1667, 0.4857], ["N", 0.8333, 0.5, 0.4857], ["N", 0.0, 0.8333, 0.4857], ["N", 1.0, 0.3333, 0.4857], ["Ga", 0.1667, 0.6667, 0.443], ["Ga", 0.3333, 1.0, 0.443], ["Ga", 0.1667, 0.1667, 0.443], ["Ga", 0.3333, 0.5, 0.443], ["Ga", 0.5, 0.8333, 0.443], ["Ga", 0.5, 0.3333, 0.443], ["Ga", 0.6667, 0.6667, 0.443], ["Ga", 0.8333, 1.0, 0.443], ["Ga", 0.6667, 0.1667, 0.443], ["Ga", 0.8333, 0.5, 0.443], ["Ga", 0.0, 0.8333, 0.443], ["Ga", 1.0, 0.3333, 0.443], ["N", 0.0, 0.5, 0.429], ["N", 0.1667, 0.8333, 0.429], ["N", 0.0, 0.0, 0.429], ["N", 0.1667, 0.3333, 0.429], ["N", 0.3333, 0.6667, 0.429], ["N", 0.3333, 0.1667, 0.429], ["N", 0.5, 0.5, 0.429], ["N", 0.6667, 0.8333, 0.429], ["N", 0.5, 0.0, 0.429], ["N", 0.6667, 0.3333, 0.429], ["N", 0.8333, 0.6667, 0.429], ["N", 0.8333, 0.1667, 0.429], ["Ga", 0.0, 0.5, 0.3862], ["Ga", 0.1667, 0.8333, 0.3862], ["Ga", 0.0, 0.0, 0.3862], ["Ga", 0.1667, 0.3333, 0.3862], ["Ga", 0.3333, 0.6667, 0.3862], ["Ga", 0.3333, 0.1667, 0.3862], ["Ga", 0.5, 0.5, 0.3862], ["Ga", 0.6667, 0.8333, 0.3862], ["Ga", 0.5, 0.0, 0.3862], ["Ga", 0.6667, 0.3333, 0.3862], ["Ga", 0.8333, 0.6667, 0.3862], ["Ga", 0.8333, 0.1667, 0.3862], ["N", 0.1667, 0.6667, 0.3722], ["N", 0.3333, 1.0, 0.3722], ["N", 0.1667, 0.1667, 0.3722], ["N", 0.3333, 0.5, 0.3722], ["N", 0.5, 0.8333, 0.3722], ["N", 0.5, 0.3333, 0.3722], ["N", 0.6667, 0.6667, 0.3722], ["N", 0.8333, 1.0, 0.3722], ["N", 0.6667, 0.1667, 0.3722], ["N", 0.8333, 0.5, 0.3722], ["N", 0.0, 0.8333, 0.3722], ["N", 1.0, 0.3333, 0.3722], ["H", 0.3333, 1.0, 0.3499], ["H", 0.1667, 0.1667, 0.3499], ["H", 0.3333, 0.5, 0.3499], ["H", 0.5, 0.8333, 0.3499], ["H", 0.6667, 0.6667, 0.3499], ["H", 0.6667, 0.1667, 0.3499], ["H", 0.8333, 0.5, 0.3499], ["H", 0.0, 0.8333, 0.3499], ["H", 1.0, 0.3333, 0.3499], ["Ga", 0.9962, 0.5003, 0.0027], ["Ga", 0.1666, 0.8333, 0.0024], ["Ga", 0.001, 0.9988, 0.9997], ["Ga", 0.1631, 0.3348, 0.9979], ["Ga", 0.3318, 0.6687, 0.0009], ["Ga", 0.3342, 0.1634, 0.9987], ["Ga", 0.499, 0.4946, 0.0008], ["Ga", 0.6603, 0.8277, 0.9988], ["Ga", 0.5023, 0.0021, 0.002], ["Ga", 0.6695, 0.3335, 0.0001], ["Ga", 0.8304, 0.6697, 0.9988], ["Ga", 0.8317, 0.1624, 0.9981], ["N", 0.1668, 0.6667, 0.0152], ["N", 0.3355, 0.0016, 0.0149], ["N", 0.1699, 0.1714, 0.0129], ["N", 0.3309, 0.4993, 0.0121], ["N", 0.498, 0.8318, 0.0146], ["N", 0.4976, 0.3292, 0.0144], ["N", 0.66, 0.664, 0.0147], ["N", 0.8297, 0.9938, 0.0127], ["N", 0.6708, 0.1666, 0.0142], ["N", 0.832, 0.5043, 0.0143], ["N", 0.9997, 0.8338, 0.0142], ["N", 0.9974, 0.3309, 0.0136], ["Ga", 0.167, 0.667, 0.0575], ["Ga", 0.334, 0.0012, 0.0571], ["Ga", 0.1679, 0.1679, 0.056], ["Ga", 0.3328, 0.4993, 0.0561], ["Ga", 0.5003, 0.833, 0.057], ["Ga", 0.4994, 0.3323, 0.0566], ["Ga", 0.666, 0.6667, 0.0567], ["Ga", 0.8325, 0.9989, 0.0559], ["Ga", 0.6681, 0.1672, 0.0566], ["Ga", 0.8325, 0.5011, 0.0567], ["Ga", 0.9991, 0.8332, 0.0567], ["Ga", 0.9996, 0.3321, 0.0564], ["N", 0.0, 0.5, 0.0708], ["N", 0.1667, 0.8333, 0.0708], ["N", 0.0, 0.0, 0.0708], ["N", 0.1667, 0.3333, 0.0708], ["N", 0.3333, 0.6667, 0.0708], ["N", 0.3333, 0.1667, 0.0708], ["N", 0.5, 0.5, 0.0708], ["N", 0.6667, 0.8333, 0.0708], ["N", 0.5, 0.0, 0.0708], ["N", 0.6667, 0.3333, 0.0708], ["N", 0.8333, 0.6667, 0.0708], ["N", 0.8333, 0.1667, 0.0708], ["Ga", 0.0, 0.5, 0.1135], ["Ga", 0.1667, 0.8333, 0.1135], ["Ga", 0.0, 0.0, 0.1135], ["Ga", 0.1667, 0.3333, 0.1135], ["Ga", 0.3333, 0.6667, 0.1135], ["Ga", 0.3333, 0.1667, 0.1135], ["Ga", 0.5, 0.5, 0.1135], ["Ga", 0.6667, 0.8333, 0.1135], ["Ga", 0.5, 0.0, 0.1135], ["Ga", 0.6667, 0.3333, 0.1135], ["Ga", 0.8333, 0.6667, 0.1135], ["Ga", 0.8333, 0.1667, 0.1135], ["N", 0.1667, 0.6667, 0.1275], ["N", 0.3333, 1.0, 0.1275], ["N", 0.1667, 0.1667, 0.1275], ["N", 0.3333, 0.5, 0.1275], ["N", 0.5, 0.8333, 0.1275], ["N", 0.5, 0.3333, 0.1275], ["N", 0.6667, 0.6667, 0.1275], ["N", 0.8333, 1.0, 0.1275], ["N", 0.6667, 0.1667, 0.1275], ["N", 0.8333, 0.5, 0.1275], ["N", 0.0, 0.8333, 0.1275], ["N", 1.0, 0.3333, 0.1275], ["Ga", 0.1667, 0.6667, 0.1703], ["Ga", 0.3333, 1.0, 0.1703], ["Ga", 0.1667, 0.1667, 0.1703], ["Ga", 0.3333, 0.5, 0.1703], ["Ga", 0.5, 0.8333, 0.1703], ["Ga", 0.5, 0.3333, 0.1703], ["Ga", 0.6667, 0.6667, 0.1703], ["Ga", 0.8333, 1.0, 0.1703], ["Ga", 0.6667, 0.1667, 0.1703], ["Ga", 0.8333, 0.5, 0.1703], ["Ga", 0.0, 0.8333, 0.1703], ["Ga", 1.0, 0.3333, 0.1703], ["N", 0.0, 0.5, 0.1843], ["N", 0.1667, 0.8333, 0.1843], ["N", 0.0, 0.0, 0.1843], ["N", 0.1667, 0.3333, 0.1843], ["N", 0.3333, 0.6667, 0.1843], ["N", 0.3333, 0.1667, 0.1843], ["N", 0.5, 0.5, 0.1843], ["N", 0.6667, 0.8333, 0.1843], ["N", 0.5, 0.0, 0.1843], ["N", 0.6667, 0.3333, 0.1843], ["N", 0.8333, 0.6667, 0.1843], ["N", 0.8333, 0.1667, 0.1843], ["Ga", 0.0, 0.5, 0.2271], ["Ga", 0.1667, 0.8333, 0.2271], ["Ga", 0.0, 0.0, 0.2271], ["Ga", 0.1667, 0.3333, 0.2271], ["Ga", 0.3333, 0.6667, 0.2271], ["Ga", 0.3333, 0.1667, 0.2271], ["Ga", 0.5, 0.5, 0.2271], ["Ga", 0.6667, 0.8333, 0.2271], ["Ga", 0.5, 0.0, 0.2271], ["Ga", 0.6667, 0.3333, 0.2271], ["Ga", 0.8333, 0.6667, 0.2271], ["Ga", 0.8333, 0.1667, 0.2271], ["N", 0.1667, 0.6667, 0.2411], ["N", 0.3333, 1.0, 0.2411], ["N", 0.1667, 0.1667, 0.2411], ["N", 0.3333, 0.5, 0.2411], ["N", 0.5, 0.8333, 0.2411], ["N", 0.5, 0.3333, 0.2411], ["N", 0.6667, 0.6667, 0.2411], ["N", 0.8333, 1.0, 0.2411], ["N", 0.6667, 0.1667, 0.2411], ["N", 0.8333, 0.5, 0.2411], ["N", 0.0, 0.8333, 0.2411], ["N", 1.0, 0.3333, 0.2411], ["H", 0.3333, 1.0, 0.2634], ["H", 0.1667, 0.1667, 0.2634], ["H", 0.3333, 0.5, 0.2634], ["H", 0.5, 0.8333, 0.2634], ["H", 0.6667, 0.6667, 0.2634], ["H", 0.6667, 0.1667, 0.2634], ["H", 0.8333, 0.5, 0.2634], ["H", 0.0, 0.8333, 0.2634], ["H", 1.0, 0.3333, 0.2634], ["O", 0.2747, 0.1109, 0.9012], ["Ti", 0.4411, 0.2098, 0.8802], ["Ti", 0.606, 0.9537, 0.6872], ["O", 0.9087, 0.9336, 0.8087], ["Al", 0.5819, 0.2482, 0.7919], ["O", 0.1425, 0.3535, 0.9548], ["O", 0.1543, 0.8293, 0.6542], ["O", 0.1407, 0.8398, 0.8019], ["O", 0.7097, 0.6195, 0.7021], ["O", 0.5001, 0.0231, 0.6548], ["O", 0.2914, 0.6458, 0.8007], ["O", 0.8268, 0.2398, 0.7395], ["O", 0.3977, 0.1319, 0.7895], ["Al", 0.5276, 0.4633, 0.8329], ["Al", 0.8357, 0.2463, 0.8282], ["Ti", 0.1188, 0.8468, 0.8415], ["Al", 0.0195, 0.4553, 0.6894], ["O", 0.3608, 0.4016, 0.7019], ["Ti", 0.4675, 0.8397, 0.9396], ["Ti", 0.2639, 0.7594, 0.6782], ["O", 0.3305, 0.3198, 0.7558], ["Ti", 0.2606, 0.9718, 0.9335], ["O", 0.4999, 0.6137, 0.8518], ["O", 0.8438, 0.5695, 0.9087], ["O", 0.6629, 0.1653, 0.8112], ["O", 0.6191, 0.132, 0.7022], ["O", 0.5067, 0.8589, 0.8407], ["Al", 0.8448, 0.5341, 0.84], ["O", 0.4293, 0.5025, 0.8062], ["O", 0.852, 0.433, 0.701], ["Al", 0.448, 0.6714, 0.8185], ["Al", 0.6861, 0.5194, 0.8946], ["Al", 0.7078, 0.2982, 0.7225], ["O", 0.6445, 0.8752, 0.6561], ["O", 0.4871, 0.474, 0.6557], ["O", 0.0154, 0.5231, 0.963], ["O", 0.5175, 0.4834, 0.9596], ["O", 0.2058, 0.7735, 0.7568], ["O", 0.6218, 0.9055, 0.7314], ["Al", 0.0922, 0.0126, 0.8942], ["Al", 0.8227, 0.4904, 0.6665], ["Al", 0.8421, 0.7379, 0.7256], ["O", 0.4224, 0.3025, 0.8513], ["O", 0.7718, 0.8532, 0.8684], ["O", 0.0563, 0.9699, 0.8572], ["Al", 0.1661, 0.0004, 0.717], ["Ti", 0.6007, 0.7449, 0.879], ["Al", 0.2929, 0.9398, 0.7762], ["O", 0.2011, 0.017, 0.7547], ["O", 0.9941, 0.6801, 0.8593], ["O", 0.0864, 0.8608, 0.9101], ["O", 0.3166, 0.0159, 0.7], ["O", 0.1673, 0.2938, 0.6509], ["O", 0.8544, 0.146, 0.9585], ["O", 0.8022, 0.8532, 0.7444], ["O", 0.7633, 0.0342, 0.7798], ["Ti", 0.9847, 0.3456, 0.7615], ["Ti", 0.0067, 0.1613, 0.9415], ["O", 0.3573, 0.1911, 0.6541], ["O", 0.1225, 0.6043, 0.9087], ["Al", 0.4398, 0.4936, 0.7683], ["O", 0.8347, 0.0467, 0.6988], ["O", 0.2971, 0.669, 0.6508], ["O", 0.8776, 0.1139, 0.8376], ["O", 0.8676, 0.664, 0.6531], ["Ti", 0.1452, 0.5314, 0.9412], ["O", 0.6098, 0.411, 0.805], ["Al", 0.5534, 0.4759, 0.6934], ["Ti", 0.8018, 0.038, 0.74], ["Ti", 0.9699, 0.1088, 0.7961], ["Al", 0.4416, 0.9197, 0.8727], ["O", 0.887, 0.6525, 0.752], ["O", 0.5171, 0.1038, 0.8726], ["O", 0.5479, 0.3535, 0.908], ["O", 0.4535, 0.9378, 0.7819], ["O", 0.1467, 0.62, 0.7016], ["O", 0.1762, 0.4373, 0.7488], ["Ti", 0.474, 0.1428, 0.6812], ["Ti", 0.1949, 0.3079, 0.7251], ["O", 0.2731, 0.8791, 0.8578], ["Ti", 0.2529, 0.633, 0.7633], ["O", 0.959, 0.2901, 0.7989], ["O", 0.5879, 0.7876, 0.7946], ["O", 0.8822, 0.1765, 0.6501], ["O", 0.1417, 0.1404, 0.7043], ["Al", 0.013, 0.6764, 0.8998], ["O", 0.9758, 0.4845, 0.6531], ["O", 0.5166, 0.9812, 0.9621], ["O", 0.9918, 0.9801, 0.6534], ["O", 0.5208, 0.8377, 0.8981], ["O", 0.807, 0.71, 0.962], ["O", 0.4296, 0.8321, 0.6968], ["O", 0.3635, 0.1627, 0.9574], ["O", 0.6604, 0.3281, 0.9614], ["Al", 0.3222, 0.3238, 0.6662], ["O", 0.0594, 0.3232, 0.6987], ["O", 0.0067, 0.1016, 0.9045], ["O", 0.622, 0.5883, 0.7615], ["O", 0.1519, 0.1718, 0.8027], ["O", 0.8528, 0.3867, 0.8466], ["O", 0.0452, 0.0458, 0.9609], ["Al", 0.6176, 0.7607, 0.7564], ["O", 0.8769, 0.5969, 0.8036], ["Ti", 0.5942, 0.9628, 0.8032], ["Al", 0.7354, 0.5254, 0.7753], ["Al", 0.001, 0.8314, 0.6663], ["O", 0.6248, 0.6358, 0.9081], ["O", 0.4251, 0.6343, 0.7516], ["Al", 0.8993, 0.9697, 0.8453], ["Ti", 0.9835, 0.1449, 0.6747], ["O", 0.559, 0.3208, 0.7034], ["O", 0.3173, 0.6752, 0.9582], ["O", 0.0063, 0.8463, 0.7049], ["O", 0.6723, 0.3546, 0.6516], ["O", 0.1948, 0.8602, 0.9632], ["O", 0.0384, 0.5295, 0.7695], ["Al", 0.6471, 0.657, 0.9468], ["Al", 0.024, 0.6827, 0.7769], ["O", 0.3622, 0.9071, 0.9151], ["Al", 0.5184, 0.3256, 0.9467], ["Al", 0.2671, 0.1694, 0.7778], ["O", 0.6904, 0.5284, 0.856], ["O", 0.0121, 0.1698, 0.7536], ["O", 0.5989, 0.7833, 0.958], ["O", 0.6781, 0.3467, 0.7591]]}, "definitions": "The barrier for holes is the channel's valence edge less the insulator's, and that for electrons is the insulator's conduction edge less the channel's. By our own rule, the glass's valence edge passes over one filled level for every 20 anions, which in oxides usually puts it 0.2 to 0.7 eV under the highest, and with nitrogen can put it further. Its conduction edge passes over up to as many empty levels that are spread over fewer than ten atoms.", "run_times": ["r²SCAN and HSE06 on the channel's crystal (4 atoms): 11 s on 16 vCPUs (Intel Xeon).", "melt, quench and vibrations of the glass with PET-MAD, 6 runs (116 atoms): 2,642 to 3,675 s each on 4 vCPUs (AMD EPYC).", "r²SCAN relaxation of the glass in the DFT code, 6 runs (116 atoms): 158 to 396 s each on 16 vCPUs (AMD EPYC, Intel Xeon).", "levels of the glass in the DFT code, once with HSE06 and twice with dielectric-dependent PBE0, 6 runs (116 atoms): 231 to 496 s each on 16 vCPUs (AMD EPYC, Intel Xeon).", "melt and quench of the insulator on the channel with PET-MAD, 10 runs (293 atoms): 660 to 1,867 s each on 16 vCPUs (AMD EPYC, Intel Xeon).", "r²SCAN relaxation of the stack in the DFT code, 10 runs (383 atoms): 359 to 759 s each on 16 vCPUs (AMD EPYC, Intel Xeon)."]}